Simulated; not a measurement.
{"material": "amorphous Nb₀.₈Si₀.₂O₁.₇₅N₀.₄₄ on 4H-SiC", "family": "amorphous insulators on GaN and silicon carbide", "design": {"channel": "4H-SiC", "host": "Nb", "guest": "Si", "share": 0.2, "nitrogen": 0.2}, "what": "one periodic stack of amorphous Nb₀.₈Si₀.₂O₁.₇₅N₀.₄₄ and 4H-SiC(0001), with two interfaces", "formula": "Nb24C120H24N16O60Si126", "method": "Quenched from the melt with the learned potential PET-MAD, and partly relaxed in r²SCAN with the channel's inner planes held. The barriers use this stack's line-up, HSE06 edges for the channel, and dielectric-dependent PBE0 edges for the vibrating glass. The channel is two mirrored halves, whose backs are capped with hydrogen and face each other across a gap.", "check_against_measurements": {"summary": "Barriers for holes were compared with 18 photoemission values from three groups, mostly of simple oxides on GaN. A change of insulator within one group's values was 0.63 eV off, against 1.03 eV for predicting no change, but among the metal oxides alone it was hardly better than predicting no change. Barriers for electrons failed the same check (1.6 eV off, no better than no change), and oxynitrides, the interface's own dipole and the other properties are unchecked.", "properties": {"barrier for holes": {"bar": "missed, with an error in a change of 0.63 eV, where 0.5 was allowed and predicting no change gives 1.03", "least_change_taken_as_resolved": "0.65 eV"}}, "failed": {"barrier for electrons": "an error in a change of 1.63 eV, against a bar of 0.50 and 1.60 for predicting no change"}}, "known_limit": "Against 12 measured cases on GaN and SiC, ten of this method's conduction edges were within about 0.8 eV, as often high as low. MgO's was about 3 eV too low, and that of an oxide of Al and Ti 1.5 eV too high. So a change in the barrier for electrons between insulators was no better than predicting none.", "caveats": ["By our own rule, a cell is partly crystallised if its cations' strongest Bragg peak is over half a perfect crystal's. Glassy ones have 0.15 to 0.4 of it, and some lie between.", "The hybrid's gaps of these glasses can miss those of real films by about 2 eV either way. Silica's is 9.9 eV against a measured 8.9 (Afanas'ev and Stesmans, 2000), and MgO's barriers on GaN are 2.3 eV for holes and 0.1 for electrons, against a measured 1.2 and 2.8 (Supardan and colleagues, 2019)."], "quench_ps": 13.8, "partly_crystallised": false, "strongest_bragg_peak_of_the_cations": 0.219, "barriers_ev": {"electrons": -0.526, "holes": 1.412}, "r2scan_gap_at_one_k_point_ev": 1.274, "largest_force_left_ev_angstrom": 0.197, "structure_from_learned_potential": {"lattice_angstrom": [[9.228, 5.328, 0.0], [-9.228, 5.328, 0.0], [0.0, 0.0, 45.228]], "sites_fractional": [["Si", 0.008, 0.512, 0.6077], ["Si", 0.1665, 0.8376, 0.6061], ["Si", 0.0058, 0.0051, 0.6066], ["Si", 0.167, 0.3375, 0.6055], ["Si", 0.3395, 0.6718, 0.6044], ["Si", 0.3347, 0.1687, 0.6043], ["Si", 0.5028, 0.5046, 0.6063], ["Si", 0.6652, 0.8346, 0.6068], ["Si", 0.5015, 0.0016, 0.6057], ["Si", 0.6667, 0.3326, 0.606], ["Si", 0.8323, 0.6722, 0.6058], ["Si", 0.8346, 0.1726, 0.6056], ["C", 0.1706, 0.6727, 0.5923], ["C", 0.3343, 0.0012, 0.5916], ["C", 0.168, 0.1714, 0.5914], ["C", 0.3352, 0.502, 0.5921], ["C", 0.5037, 0.8375, 0.591], ["C", 0.5021, 0.337, 0.5925], ["C", 0.6669, 0.6703, 0.5915], ["C", 0.8358, 0.0031, 0.5939], ["C", 0.6674, 0.1682, 0.5913], ["C", 0.8361, 0.5041, 0.5939], ["C", 0.0, 0.8364, 0.5918], ["C", 0.0014, 0.3412, 0.5925], ["Si", 0.167, 0.6677, 0.5504], ["Si", 0.3334, 0.9996, 0.5502], ["Si", 0.1665, 0.1673, 0.5501], ["Si", 0.3338, 0.5001, 0.5503], ["Si", 0.5009, 0.8342, 0.5499], ["Si", 0.5004, 0.3341, 0.5504], ["Si", 0.6666, 0.6675, 0.5502], ["Si", 0.8336, 0.0001, 0.551], ["Si", 0.6666, 0.1667, 0.5501], ["Si", 0.8341, 0.5006, 0.551], ["Si", 0.9998, 0.834, 0.5503], ["Si", 0.0001, 0.3352, 0.5505], ["C", 0.1667, 0.5, 0.5364], ["C", 0.3333, 0.8333, 0.5364], ["C", 0.1667, 1.0, 0.5364], ["C", 0.3333, 0.3333, 0.5364], ["C", 0.5, 0.6667, 0.5364], ["C", 0.5, 0.1667, 0.5364], ["C", 0.6667, 0.5, 0.5364], ["C", 0.8333, 0.8333, 0.5364], ["C", 0.6667, 1.0, 0.5364], ["C", 0.8333, 0.3333, 0.5364], ["C", 0.0, 0.6667, 0.5364], ["C", 0.0, 0.1667, 0.5364], ["Si", 0.1667, 0.5, 0.4946], ["Si", 0.3333, 0.8333, 0.4946], ["Si", 0.1667, 1.0, 0.4946], ["Si", 0.3333, 0.3333, 0.4946], ["Si", 0.5, 0.6667, 0.4946], ["Si", 0.5, 0.1667, 0.4946], ["Si", 0.6667, 0.5, 0.4946], ["Si", 0.8333, 0.8333, 0.4946], ["Si", 0.6667, 1.0, 0.4946], ["Si", 0.8333, 0.3333, 0.4946], ["Si", 0.0, 0.6667, 0.4946], ["Si", 0.0, 0.1667, 0.4946], ["C", 0.1667, 0.6667, 0.4806], ["C", 0.3333, 0.0, 0.4806], ["C", 0.1667, 0.1667, 0.4806], ["C", 0.3333, 0.5, 0.4806], ["C", 0.5, 0.8333, 0.4806], ["C", 0.5, 0.3333, 0.4806], ["C", 0.6667, 0.6667, 0.4806], ["C", 0.8333, 0.0, 0.4806], ["C", 0.6667, 0.1667, 0.4806], ["C", 0.8333, 0.5, 0.4806], ["C", 0.0, 0.8333, 0.4806], ["C", 0.0, 0.3333, 0.4806], ["Si", 0.1667, 0.6667, 0.4389], ["Si", 0.3333, 0.0, 0.4389], ["Si", 0.1667, 0.1667, 0.4389], ["Si", 0.3333, 0.5, 0.4389], ["Si", 0.5, 0.8333, 0.4389], ["Si", 0.5, 0.3333, 0.4389], ["Si", 0.6667, 0.6667, 0.4389], ["Si", 0.8333, 0.0, 0.4389], ["Si", 0.6667, 0.1667, 0.4389], ["Si", 0.8333, 0.5, 0.4389], ["Si", 0.0, 0.8333, 0.4389], ["Si", 0.0, 0.3333, 0.4389], ["C", 1.0, 0.5, 0.4251], ["C", 0.1667, 0.8333, 0.4251], ["C", 0.0, 0.0, 0.4251], ["C", 0.1667, 0.3333, 0.4251], ["C", 0.3333, 0.6667, 0.4251], ["C", 0.3333, 0.1667, 0.4251], ["C", 0.5, 0.5, 0.4251], ["C", 0.6667, 0.8333, 0.4251], ["C", 0.5, 1.0, 0.4251], ["C", 0.6667, 0.3333, 0.4251], ["C", 0.8333, 0.6667, 0.4251], ["C", 0.8333, 0.1667, 0.4251], ["Si", 1.0, 0.5, 0.3832], ["Si", 0.1667, 0.8333, 0.3832], ["Si", 0.0, 0.0, 0.3832], ["Si", 0.1667, 0.3333, 0.3832], ["Si", 0.3333, 0.6667, 0.3832], ["Si", 0.3333, 0.1667, 0.3832], ["Si", 0.5, 0.5, 0.3832], ["Si", 0.6667, 0.8333, 0.3832], ["Si", 0.5, 1.0, 0.3832], ["Si", 0.6667, 0.3333, 0.3832], ["Si", 0.8333, 0.6667, 0.3832], ["Si", 0.8333, 0.1667, 0.3832], ["C", 0.1667, 0.6667, 0.3693], ["C", 0.3333, 0.0, 0.3693], ["C", 0.1667, 0.1667, 0.3693], ["C", 0.3333, 0.5, 0.3693], ["C", 0.5, 0.8333, 0.3693], ["C", 0.5, 0.3333, 0.3693], ["C", 0.6667, 0.6667, 0.3693], ["C", 0.8333, 0.0, 0.3693], ["C", 0.6667, 0.1667, 0.3693], ["C", 0.8333, 0.5, 0.3693], ["C", 0.0, 0.8333, 0.3693], ["C", 0.0, 0.3333, 0.3693], ["H", 0.1667, 0.6667, 0.3456], ["H", 0.3333, 0.0, 0.3456], ["H", 0.1667, 0.1667, 0.3456], ["H", 0.3333, 0.5, 0.3456], ["H", 0.5, 0.8333, 0.3456], ["H", 0.5, 0.3333, 0.3456], ["H", 0.6667, 0.6667, 0.3456], ["H", 0.8333, 0.0, 0.3456], ["H", 0.6667, 0.1667, 0.3456], ["H", 0.8333, 0.5, 0.3456], ["H", 0.0, 0.8333, 0.3456], ["H", 0.0, 0.3333, 0.3456], ["Si", 0.0011, 0.5039, 0.999], ["Si", 0.1669, 0.8329, 0.9988], ["Si", 0.9974, 0.0026, 0.9984], ["Si", 0.167, 0.3368, 0.9998], ["Si", 0.3333, 0.6698, 0.9991], ["Si", 0.3311, 0.1672, 0.9997], ["Si", 0.4942, 0.4977, 0.9995], ["Si", 0.6639, 0.8399, 0.9989], ["Si", 0.4968, 0.0013, 0.9997], ["Si", 0.6598, 0.3336, 0.9998], ["Si", 0.8322, 0.6676, 0.007], ["Si", 0.8307, 0.1686, 0.9994], ["C", 0.1664, 0.6688, 0.0137], ["C", 0.3294, 0.0001, 0.0137], ["C", 0.1654, 0.1685, 0.0136], ["C", 0.3324, 0.5027, 0.0138], ["C", 0.4985, 0.8352, 0.0144], ["C", 0.4961, 0.3343, 0.0144], ["C", 0.6641, 0.6686, 0.0121], ["C", 0.8308, 0.0012, 0.0137], ["C", 0.6646, 0.1693, 0.0133], ["C", 0.8309, 0.4993, 0.0136], ["C", 0.0002, 0.8349, 0.013], ["C", 0.9989, 0.336, 0.0134], ["Si", 0.1674, 0.6673, 0.0553], ["Si", 0.3327, 0.9997, 0.0554], ["Si", 0.1664, 0.1673, 0.0552], ["Si", 0.3327, 0.5001, 0.0554], ["Si", 0.4997, 0.8339, 0.0555], ["Si", 0.4985, 0.3328, 0.0557], ["Si", 0.6655, 0.6671, 0.0558], ["Si", 0.8328, 0.0008, 0.0553], ["Si", 0.6661, 0.1667, 0.0552], ["Si", 0.8331, 0.4992, 0.0562], ["Si", 0.001, 0.8344, 0.0559], ["Si", 0.0002, 0.3338, 0.0552], ["C", 0.1667, 0.5, 0.0695], ["C", 0.3333, 0.8333, 0.0695], ["C", 0.1667, 1.0, 0.0695], ["C", 0.3333, 0.3333, 0.0695], ["C", 0.5, 0.6667, 0.0695], ["C", 0.5, 0.1667, 0.0695], ["C", 0.6667, 0.5, 0.0695], ["C", 0.8333, 0.8333, 0.0695], ["C", 0.6667, 1.0, 0.0695], ["C", 0.8333, 0.3333, 0.0695], ["C", 0.0, 0.6667, 0.0695], ["C", 0.0, 0.1667, 0.0695], ["Si", 0.1667, 0.5, 0.1113], ["Si", 0.3333, 0.8333, 0.1113], ["Si", 0.1667, 1.0, 0.1113], ["Si", 0.3333, 0.3333, 0.1113], ["Si", 0.5, 0.6667, 0.1113], ["Si", 0.5, 0.1667, 0.1113], ["Si", 0.6667, 0.5, 0.1113], ["Si", 0.8333, 0.8333, 0.1113], ["Si", 0.6667, 1.0, 0.1113], ["Si", 0.8333, 0.3333, 0.1113], ["Si", 0.0, 0.6667, 0.1113], ["Si", 0.0, 0.1667, 0.1113], ["C", 0.1667, 0.6667, 0.1253], ["C", 0.3333, 0.0, 0.1253], ["C", 0.1667, 0.1667, 0.1253], ["C", 0.3333, 0.5, 0.1253], ["C", 0.5, 0.8333, 0.1253], ["C", 0.5, 0.3333, 0.1253], ["C", 0.6667, 0.6667, 0.1253], ["C", 0.8333, 0.0, 0.1253], ["C", 0.6667, 0.1667, 0.1253], ["C", 0.8333, 0.5, 0.1253], ["C", 0.0, 0.8333, 0.1253], ["C", 0.0, 0.3333, 0.1253], ["Si", 0.1667, 0.6667, 0.167], ["Si", 0.3333, 0.0, 0.167], ["Si", 0.1667, 0.1667, 0.167], ["Si", 0.3333, 0.5, 0.167], ["Si", 0.5, 0.8333, 0.167], ["Si", 0.5, 0.3333, 0.167], ["Si", 0.6667, 0.6667, 0.167], ["Si", 0.8333, 0.0, 0.167], ["Si", 0.6667, 0.1667, 0.167], ["Si", 0.8333, 0.5, 0.167], ["Si", 0.0, 0.8333, 0.167], ["Si", 0.0, 0.3333, 0.167], ["C", 1.0, 0.5, 0.1808], ["C", 0.1667, 0.8333, 0.1808], ["C", 0.0, 0.0, 0.1808], ["C", 0.1667, 0.3333, 0.1808], ["C", 0.3333, 0.6667, 0.1808], ["C", 0.3333, 0.1667, 0.1808], ["C", 0.5, 0.5, 0.1808], ["C", 0.6667, 0.8333, 0.1808], ["C", 0.5, 1.0, 0.1808], ["C", 0.6667, 0.3333, 0.1808], ["C", 0.8333, 0.6667, 0.1808], ["C", 0.8333, 0.1667, 0.1808], ["Si", 1.0, 0.5, 0.2227], ["Si", 0.1667, 0.8333, 0.2227], ["Si", 0.0, 0.0, 0.2227], ["Si", 0.1667, 0.3333, 0.2227], ["Si", 0.3333, 0.6667, 0.2227], ["Si", 0.3333, 0.1667, 0.2227], ["Si", 0.5, 0.5, 0.2227], ["Si", 0.6667, 0.8333, 0.2227], ["Si", 0.5, 1.0, 0.2227], ["Si", 0.6667, 0.3333, 0.2227], ["Si", 0.8333, 0.6667, 0.2227], ["Si", 0.8333, 0.1667, 0.2227], ["C", 0.1667, 0.6667, 0.2366], ["C", 0.3333, 0.0, 0.2366], ["C", 0.1667, 0.1667, 0.2366], ["C", 0.3333, 0.5, 0.2366], ["C", 0.5, 0.8333, 0.2366], ["C", 0.5, 0.3333, 0.2366], ["C", 0.6667, 0.6667, 0.2366], ["C", 0.8333, 0.0, 0.2366], ["C", 0.6667, 0.1667, 0.2366], ["C", 0.8333, 0.5, 0.2366], ["C", 0.0, 0.8333, 0.2366], ["C", 0.0, 0.3333, 0.2366], ["H", 0.1667, 0.6667, 0.2603], ["H", 0.3333, 0.0, 0.2603], ["H", 0.1667, 0.1667, 0.2603], ["H", 0.3333, 0.5, 0.2603], ["H", 0.5, 0.8333, 0.2603], ["H", 0.5, 0.3333, 0.2603], ["H", 0.6667, 0.6667, 0.2603], ["H", 0.8333, 0.0, 0.2603], ["H", 0.6667, 0.1667, 0.2603], ["H", 0.8333, 0.5, 0.2603], ["H", 0.0, 0.8333, 0.2603], ["H", 0.0, 0.3333, 0.2603], ["O", 0.6755, 0.5318, 0.696], ["O", 0.7672, 0.4435, 0.8625], ["O", 0.6545, 0.6357, 0.7537], ["Nb", 0.1916, 0.7416, 0.7281], ["O", 0.4206, 0.3111, 0.8539], ["O", 0.6482, 0.8186, 0.6432], ["O", 0.2224, 0.058, 0.6907], ["O", 0.1662, 0.8319, 0.9621], ["N", 0.509, 0.995, 0.6437], ["O", 0.4548, 0.9627, 0.806], ["O", 0.9607, 0.6297, 0.9038], ["Nb", 0.4708, 0.8322, 0.6687], ["O", 0.9792, 0.1401, 0.6913], ["N", 0.2716, 0.7602, 0.687], ["Si", 0.8028, 0.5694, 0.8883], ["O", 0.6736, 0.4862, 0.9126], ["Nb", 0.8074, 0.6503, 0.7304], ["Nb", 0.0012, 0.1997, 0.8255], ["O", 0.3198, 0.1476, 0.6399], ["N", 0.3728, 0.5328, 0.7566], ["O", 0.2014, 0.1484, 0.7447], ["O", 0.4763, 0.6772, 0.9121], ["Nb", 0.6584, 0.0355, 0.8638], ["O", 0.618, 0.9842, 0.9021], ["Si", 0.1808, 0.0148, 0.6569], ["Nb", 0.6688, 0.6558, 0.6693], ["N", 0.8369, 0.3129, 0.6893], ["O", 0.7934, 0.1021, 0.8023], ["N", 0.9211, 0.9898, 0.7513], ["Nb", 0.301, 0.0024, 0.9314], ["N", 0.0041, 0.5279, 0.9619], ["O", 0.9842, 0.1454, 0.9058], ["Nb", 0.5016, 0.7214, 0.7385], ["O", 0.5189, 0.2394, 0.8012], ["O", 0.3406, 0.1675, 0.9633], ["Si", 0.4178, 0.0737, 0.7892], ["O", 0.0091, 0.6629, 0.6975], ["N", 0.1066, 0.5567, 0.7535], ["Nb", 0.4811, 0.444, 0.7767], ["O", 0.7871, 0.8278, 0.8126], ["Nb", 0.3352, 0.5234, 0.9311], ["O", 0.5552, 0.7877, 0.7875], ["Si", 0.3335, 0.3932, 0.8405], ["O", 0.8568, 0.1272, 0.8565], ["O", 0.5564, 0.8495, 0.842], ["O", 0.8164, 0.6764, 0.642], ["Nb", 0.2143, 0.5138, 0.7823], ["O", 0.519, 0.6973, 0.6958], ["O", 0.8376, 0.1884, 0.6416], ["O", 0.3563, 0.6846, 0.6401], ["O", 0.1703, 0.5211, 0.9134], ["O", 0.212, 0.9272, 0.7373], ["Nb", 0.5041, 0.8567, 0.9383], ["O", 0.4834, 0.4884, 0.9634], ["O", 0.4359, 0.5607, 0.8498], ["Nb", 0.5146, 0.3461, 0.934], ["O", 0.4623, 0.3282, 0.7435], ["O", 0.0277, 0.071, 0.8028], ["N", 0.3188, 0.3846, 0.8022], ["O", 0.6553, 0.9986, 0.6898], ["Nb", 0.366, 0.1382, 0.7244], ["Nb", 0.0945, 0.9828, 0.7659], ["Nb", 0.8286, 0.9843, 0.7137], ["O", 0.8049, 0.476, 0.7404], ["O", 0.519, 0.5195, 0.6424], ["O", 0.0374, 0.545, 0.6451], ["O", 0.6702, 0.9225, 0.7439], ["O", 0.298, 0.6741, 0.8093], ["O", 0.1689, 0.3411, 0.963], ["Nb", 0.1092, 0.6448, 0.9318], ["O", 0.1513, 0.339, 0.6415], ["Nb", 0.0104, 0.3079, 0.672], ["O", 0.9701, 0.7697, 0.755], ["Nb", 0.7771, 0.9469, 0.7829], ["N", 0.4883, 0.9894, 0.9623], ["O", 0.3142, 0.8363, 0.9166], ["Nb", 0.9973, 0.1623, 0.9436], ["N", 0.379, 0.7931, 0.7402], ["O", 0.1649, 0.3011, 0.8511], ["O", 0.8754, 0.2307, 0.745], ["O", 0.247, 0.0165, 0.7945], ["Nb", 0.6573, 0.1791, 0.6715], ["Nb", 0.5959, 0.3446, 0.8388], ["O", 0.6459, 0.3447, 0.9644], ["O", 0.0358, 0.0129, 0.6426], ["Nb", 0.9282, 0.3983, 0.7291], ["O", 0.4691, 0.175, 0.9143], ["O", 0.6585, 0.3103, 0.6417], ["O", 0.4602, 0.0872, 0.7544], ["N", 0.7577, 0.6802, 0.8689], ["O", 0.1037, 0.439, 0.7018], ["O", 0.1678, 0.9901, 0.9087], ["N", 0.6235, 0.5114, 0.8141], ["N", 0.8148, 0.8114, 0.7005], ["N", 0.3392, 0.6708, 0.9611], ["Si", 0.4582, 0.8163, 0.8113], ["Si", 0.1103, 0.6971, 0.6672], ["O", 0.5973, 0.1599, 0.8524], ["O", 0.0445, 0.3637, 0.8029], ["O", 0.5159, 0.1812, 0.6963], ["O", 0.3647, 0.3702, 0.916], ["O", 0.838, 0.172, 0.9635], ["Nb", 0.6471, 0.6786, 0.8391], ["N", 0.1511, 0.8438, 0.6445], ["O", 0.6473, 0.8422, 0.963], ["N", 0.996, 0.004, 0.9615]]}, "structure_after_r2scan": {"lattice_angstrom": [[9.228, 5.328, 0.0], [-9.228, 5.328, 0.0], [0.0, 0.0, 45.228]], "sites_fractional": [["Si", 0.0083, 0.5086, 0.6078], ["Si", 0.1663, 0.8332, 0.6062], ["Si", 0.006, 0.001, 0.6067], ["Si", 0.1662, 0.3335, 0.6057], ["Si", 0.3389, 0.6683, 0.6043], ["Si", 0.3339, 0.1651, 0.6048], ["Si", 0.5016, 0.5003, 0.606], ["Si", 0.6648, 0.8303, 0.6068], ["Si", 0.5008, 0.9976, 0.6053], ["Si", 0.6662, 0.3292, 0.6057], ["Si", 0.8319, 0.6682, 0.6056], ["Si", 0.8343, 0.1684, 0.6055], ["C", 0.1705, 0.6694, 0.5922], ["C", 0.3338, 0.9983, 0.5917], ["C", 0.1679, 0.1683, 0.5917], ["C", 0.3342, 0.4986, 0.5922], ["C", 0.5034, 0.834, 0.5909], ["C", 0.5012, 0.3332, 0.5925], ["C", 0.6665, 0.6667, 0.5915], ["C", 0.8357, 0.9995, 0.5941], ["C", 0.6673, 0.1651, 0.5913], ["C", 0.836, 0.5007, 0.594], ["C", 0.9999, 0.8328, 0.5919], ["C", 0.0011, 0.3378, 0.5927], ["Si", 0.167, 0.6672, 0.5503], ["Si", 0.3333, 0.9991, 0.5502], ["Si", 0.1666, 0.1669, 0.5502], ["Si", 0.3335, 0.4994, 0.5503], ["Si", 0.501, 0.8337, 0.5499], ["Si", 0.5, 0.3333, 0.5504], ["Si", 0.6665, 0.6669, 0.5502], ["Si", 0.8336, 0.9993, 0.551], ["Si", 0.6665, 0.1661, 0.55], ["Si", 0.8341, 0.4999, 0.551], ["Si", 0.9998, 0.8333, 0.5504], ["Si", 0.0, 0.3347, 0.5506], ["C", 0.1667, 0.5, 0.5364], ["C", 0.3333, 0.8333, 0.5364], ["C", 0.1667, 1.0, 0.5364], ["C", 0.3333, 0.3333, 0.5364], ["C", 0.5, 0.6667, 0.5364], ["C", 0.5, 0.1667, 0.5364], ["C", 0.6667, 0.5, 0.5364], ["C", 0.8333, 0.8333, 0.5364], ["C", 0.6667, 1.0, 0.5364], ["C", 0.8333, 0.3333, 0.5364], ["C", 0.0, 0.6667, 0.5364], ["C", 0.0, 0.1667, 0.5364], ["Si", 0.1667, 0.5, 0.4946], ["Si", 0.3333, 0.8333, 0.4946], ["Si", 0.1667, 1.0, 0.4946], ["Si", 0.3333, 0.3333, 0.4946], ["Si", 0.5, 0.6667, 0.4946], ["Si", 0.5, 0.1667, 0.4946], ["Si", 0.6667, 0.5, 0.4946], ["Si", 0.8333, 0.8333, 0.4946], ["Si", 0.6667, 1.0, 0.4946], ["Si", 0.8333, 0.3333, 0.4946], ["Si", 0.0, 0.6667, 0.4946], ["Si", 0.0, 0.1667, 0.4946], ["C", 0.1667, 0.6667, 0.4806], ["C", 0.3333, 0.0, 0.4806], ["C", 0.1667, 0.1667, 0.4806], ["C", 0.3333, 0.5, 0.4806], ["C", 0.5, 0.8333, 0.4806], ["C", 0.5, 0.3333, 0.4806], ["C", 0.6667, 0.6667, 0.4806], ["C", 0.8333, 0.0, 0.4806], ["C", 0.6667, 0.1667, 0.4806], ["C", 0.8333, 0.5, 0.4806], ["C", 0.0, 0.8333, 0.4806], ["C", 0.0, 0.3333, 0.4806], ["Si", 0.1667, 0.6667, 0.4389], ["Si", 0.3333, 0.0, 0.4389], ["Si", 0.1667, 0.1667, 0.4389], ["Si", 0.3333, 0.5, 0.4389], ["Si", 0.5, 0.8333, 0.4389], ["Si", 0.5, 0.3333, 0.4389], ["Si", 0.6667, 0.6667, 0.4389], ["Si", 0.8333, 0.0, 0.4389], ["Si", 0.6667, 0.1667, 0.4389], ["Si", 0.8333, 0.5, 0.4389], ["Si", 0.0, 0.8333, 0.4389], ["Si", 0.0, 0.3333, 0.4389], ["C", 1.0, 0.5, 0.4251], ["C", 0.1667, 0.8333, 0.4251], ["C", 0.0, 0.0, 0.4251], ["C", 0.1667, 0.3333, 0.4251], ["C", 0.3333, 0.6667, 0.4251], ["C", 0.3333, 0.1667, 0.4251], ["C", 0.5, 0.5, 0.4251], ["C", 0.6667, 0.8333, 0.4251], ["C", 0.5, 1.0, 0.4251], ["C", 0.6667, 0.3333, 0.4251], ["C", 0.8333, 0.6667, 0.4251], ["C", 0.8333, 0.1667, 0.4251], ["Si", 1.0, 0.5, 0.3832], ["Si", 0.1667, 0.8333, 0.3832], ["Si", 0.0, 0.0, 0.3832], ["Si", 0.1667, 0.3333, 0.3832], ["Si", 0.3333, 0.6667, 0.3832], ["Si", 0.3333, 0.1667, 0.3832], ["Si", 0.5, 0.5, 0.3832], ["Si", 0.6667, 0.8333, 0.3832], ["Si", 0.5, 1.0, 0.3832], ["Si", 0.6667, 0.3333, 0.3832], ["Si", 0.8333, 0.6667, 0.3832], ["Si", 0.8333, 0.1667, 0.3832], ["C", 0.1667, 0.6667, 0.3693], ["C", 0.3333, 0.0, 0.3693], ["C", 0.1667, 0.1667, 0.3693], ["C", 0.3333, 0.5, 0.3693], ["C", 0.5, 0.8333, 0.3693], ["C", 0.5, 0.3333, 0.3693], ["C", 0.6667, 0.6667, 0.3693], ["C", 0.8333, 0.0, 0.3693], ["C", 0.6667, 0.1667, 0.3693], ["C", 0.8333, 0.5, 0.3693], ["C", 0.0, 0.8333, 0.3693], ["C", 0.0, 0.3333, 0.3693], ["H", 0.1667, 0.6667, 0.3456], ["H", 0.3333, 0.0, 0.3456], ["H", 0.1667, 0.1667, 0.3456], ["H", 0.3333, 0.5, 0.3456], ["H", 0.5, 0.8333, 0.3456], ["H", 0.5, 0.3333, 0.3456], ["H", 0.6667, 0.6667, 0.3456], ["H", 0.8333, 0.0, 0.3456], ["H", 0.6667, 0.1667, 0.3456], ["H", 0.8333, 0.5, 0.3456], ["H", 0.0, 0.8333, 0.3456], ["H", 0.0, 0.3333, 0.3456], ["Si", 0.0008, 0.501, 0.9996], ["Si", 0.1667, 0.8305, 0.9991], ["Si", 0.9969, 0.001, 0.9985], ["Si", 0.1672, 0.334, 0.9998], ["Si", 0.3323, 0.6664, 0.999], ["Si", 0.3316, 0.1645, 0.9996], ["Si", 0.4949, 0.495, 0.9995], ["Si", 0.6633, 0.8361, 0.9993], ["Si", 0.4977, 0.9987, 0.9997], ["Si", 0.6605, 0.3316, 0.0002], ["Si", 0.8324, 0.6663, 0.0067], ["Si", 0.8313, 0.1665, 0.9998], ["C", 0.1663, 0.6666, 0.0139], ["C", 0.3303, 0.9981, 0.0136], ["C", 0.1661, 0.1663, 0.0135], ["C", 0.3327, 0.5003, 0.0137], ["C", 0.4977, 0.8322, 0.0144], ["C", 0.4963, 0.3318, 0.0145], ["C", 0.664, 0.6661, 0.0124], ["C", 0.8302, 0.9988, 0.0139], ["C", 0.6651, 0.1673, 0.0134], ["C", 0.8311, 0.4981, 0.0137], ["C", 0.0003, 0.8335, 0.013], ["C", 0.9994, 0.3336, 0.0136], ["Si", 0.1675, 0.6669, 0.0554], ["Si", 0.3328, 0.9993, 0.0553], ["Si", 0.1666, 0.1669, 0.0551], ["Si", 0.3328, 0.4996, 0.0553], ["Si", 0.4994, 0.8334, 0.0555], ["Si", 0.4983, 0.3323, 0.0557], ["Si", 0.6656, 0.6666, 0.0559], ["Si", 0.8326, 0.0001, 0.0552], ["Si", 0.666, 0.1662, 0.0553], ["Si", 0.8331, 0.4991, 0.0562], ["Si", 0.0008, 0.834, 0.0559], ["Si", 0.0004, 0.3334, 0.0553], ["C", 0.1667, 0.5, 0.0695], ["C", 0.3333, 0.8333, 0.0695], ["C", 0.1667, 1.0, 0.0695], ["C", 0.3333, 0.3333, 0.0695], ["C", 0.5, 0.6667, 0.0695], ["C", 0.5, 0.1667, 0.0695], ["C", 0.6667, 0.5, 0.0695], ["C", 0.8333, 0.8333, 0.0695], ["C", 0.6667, 1.0, 0.0695], ["C", 0.8333, 0.3333, 0.0695], ["C", 0.0, 0.6667, 0.0695], ["C", 0.0, 0.1667, 0.0695], ["Si", 0.1667, 0.5, 0.1113], ["Si", 0.3333, 0.8333, 0.1113], ["Si", 0.1667, 1.0, 0.1113], ["Si", 0.3333, 0.3333, 0.1113], ["Si", 0.5, 0.6667, 0.1113], ["Si", 0.5, 0.1667, 0.1113], ["Si", 0.6667, 0.5, 0.1113], ["Si", 0.8333, 0.8333, 0.1113], ["Si", 0.6667, 1.0, 0.1113], ["Si", 0.8333, 0.3333, 0.1113], ["Si", 0.0, 0.6667, 0.1113], ["Si", 0.0, 0.1667, 0.1113], ["C", 0.1667, 0.6667, 0.1253], ["C", 0.3333, 0.0, 0.1253], ["C", 0.1667, 0.1667, 0.1253], ["C", 0.3333, 0.5, 0.1253], ["C", 0.5, 0.8333, 0.1253], ["C", 0.5, 0.3333, 0.1253], ["C", 0.6667, 0.6667, 0.1253], ["C", 0.8333, 0.0, 0.1253], ["C", 0.6667, 0.1667, 0.1253], ["C", 0.8333, 0.5, 0.1253], ["C", 0.0, 0.8333, 0.1253], ["C", 0.0, 0.3333, 0.1253], ["Si", 0.1667, 0.6667, 0.167], ["Si", 0.3333, 0.0, 0.167], ["Si", 0.1667, 0.1667, 0.167], ["Si", 0.3333, 0.5, 0.167], ["Si", 0.5, 0.8333, 0.167], ["Si", 0.5, 0.3333, 0.167], ["Si", 0.6667, 0.6667, 0.167], ["Si", 0.8333, 0.0, 0.167], ["Si", 0.6667, 0.1667, 0.167], ["Si", 0.8333, 0.5, 0.167], ["Si", 0.0, 0.8333, 0.167], ["Si", 0.0, 0.3333, 0.167], ["C", 1.0, 0.5, 0.1808], ["C", 0.1667, 0.8333, 0.1808], ["C", 0.0, 0.0, 0.1808], ["C", 0.1667, 0.3333, 0.1808], ["C", 0.3333, 0.6667, 0.1808], ["C", 0.3333, 0.1667, 0.1808], ["C", 0.5, 0.5, 0.1808], ["C", 0.6667, 0.8333, 0.1808], ["C", 0.5, 1.0, 0.1808], ["C", 0.6667, 0.3333, 0.1808], ["C", 0.8333, 0.6667, 0.1808], ["C", 0.8333, 0.1667, 0.1808], ["Si", 1.0, 0.5, 0.2227], ["Si", 0.1667, 0.8333, 0.2227], ["Si", 0.0, 0.0, 0.2227], ["Si", 0.1667, 0.3333, 0.2227], ["Si", 0.3333, 0.6667, 0.2227], ["Si", 0.3333, 0.1667, 0.2227], ["Si", 0.5, 0.5, 0.2227], ["Si", 0.6667, 0.8333, 0.2227], ["Si", 0.5, 1.0, 0.2227], ["Si", 0.6667, 0.3333, 0.2227], ["Si", 0.8333, 0.6667, 0.2227], ["Si", 0.8333, 0.1667, 0.2227], ["C", 0.1667, 0.6667, 0.2366], ["C", 0.3333, 0.0, 0.2366], ["C", 0.1667, 0.1667, 0.2366], ["C", 0.3333, 0.5, 0.2366], ["C", 0.5, 0.8333, 0.2366], ["C", 0.5, 0.3333, 0.2366], ["C", 0.6667, 0.6667, 0.2366], ["C", 0.8333, 0.0, 0.2366], ["C", 0.6667, 0.1667, 0.2366], ["C", 0.8333, 0.5, 0.2366], ["C", 0.0, 0.8333, 0.2366], ["C", 0.0, 0.3333, 0.2366], ["H", 0.1667, 0.6667, 0.2603], ["H", 0.3333, 0.0, 0.2603], ["H", 0.1667, 0.1667, 0.2603], ["H", 0.3333, 0.5, 0.2603], ["H", 0.5, 0.8333, 0.2603], ["H", 0.5, 0.3333, 0.2603], ["H", 0.6667, 0.6667, 0.2603], ["H", 0.8333, 0.0, 0.2603], ["H", 0.6667, 0.1667, 0.2603], ["H", 0.8333, 0.5, 0.2603], ["H", 0.0, 0.8333, 0.2603], ["H", 0.0, 0.3333, 0.2603], ["O", 0.6749, 0.5183, 0.695], ["O", 0.7833, 0.4243, 0.8633], ["O", 0.6577, 0.6238, 0.7525], ["Nb", 0.1887, 0.7206, 0.7282], ["O", 0.4503, 0.2901, 0.8561], ["O", 0.6462, 0.8097, 0.6434], ["O", 0.2192, 0.0437, 0.6913], ["O", 0.168, 0.8274, 0.9624], ["N", 0.5104, 0.9855, 0.6434], ["O", 0.4778, 0.944, 0.8043], ["O", 0.9693, 0.6201, 0.904], ["Nb", 0.4761, 0.8253, 0.6684], ["O", 0.9722, 0.1244, 0.6911], ["N", 0.2759, 0.7481, 0.6881], ["Si", 0.8125, 0.5526, 0.8882], ["O", 0.68, 0.473, 0.912], ["Nb", 0.8115, 0.639, 0.7294], ["Nb", 0.028, 0.1863, 0.8236], ["O", 0.3192, 0.142, 0.6404], ["N", 0.3732, 0.5013, 0.7599], ["O", 0.2034, 0.1253, 0.7458], ["O", 0.4802, 0.669, 0.9125], ["Nb", 0.6856, 0.0184, 0.8645], ["O", 0.6314, 0.9727, 0.9025], ["Si", 0.181, 0.007, 0.6572], ["Nb", 0.6673, 0.6419, 0.6687], ["N", 0.8353, 0.3049, 0.6885], ["O", 0.8192, 0.0889, 0.8003], ["N", 0.9218, 0.9684, 0.7511], ["Nb", 0.3019, 0.9951, 0.9318], ["N", 0.0067, 0.5209, 0.9622], ["O", 0.9612, 0.1265, 0.906], ["Nb", 0.4971, 0.6882, 0.7395], ["O", 0.5429, 0.2147, 0.8004], ["O", 0.3429, 0.162, 0.9632], ["Si", 0.4361, 0.0513, 0.7876], ["O", 0.0115, 0.6536, 0.6972], ["N", 0.0808, 0.5375, 0.7533], ["Nb", 0.4887, 0.4111, 0.7782], ["O", 0.8042, 0.8117, 0.8116], ["Nb", 0.3385, 0.5152, 0.9315], ["O", 0.5612, 0.7555, 0.7898], ["Si", 0.3535, 0.3591, 0.8414], ["O", 0.8829, 0.1065, 0.8536], ["O", 0.5693, 0.8309, 0.8432], ["O", 0.817, 0.6699, 0.642], ["Nb", 0.2209, 0.5268, 0.7782], ["O", 0.5121, 0.6792, 0.6967], ["O", 0.8349, 0.1796, 0.6417], ["O", 0.3565, 0.6799, 0.64], ["O", 0.1717, 0.5068, 0.9138], ["O", 0.2201, 0.9075, 0.737], ["Nb", 0.5058, 0.8516, 0.938], ["O", 0.4859, 0.484, 0.9633], ["O", 0.4485, 0.532, 0.8469], ["Nb", 0.5193, 0.3382, 0.934], ["O", 0.4658, 0.302, 0.7424], ["O", 0.0518, 0.0519, 0.8031], ["N", 0.3457, 0.3215, 0.8043], ["O", 0.6509, 0.9849, 0.6902], ["Nb", 0.3705, 0.1179, 0.724], ["Nb", 0.1034, 0.9634, 0.7671], ["Nb", 0.8258, 0.9689, 0.7145], ["O", 0.7959, 0.4596, 0.7395], ["O", 0.5158, 0.5106, 0.6423], ["O", 0.0402, 0.5398, 0.6451], ["O", 0.6612, 0.891, 0.7442], ["O", 0.3022, 0.6609, 0.8111], ["O", 0.1699, 0.3369, 0.963], ["Nb", 0.1171, 0.6348, 0.9328], ["O", 0.15, 0.3311, 0.6419], ["Nb", 0.0085, 0.2942, 0.6722], ["O", 0.9768, 0.7512, 0.754], ["Nb", 0.7795, 0.9226, 0.7824], ["N", 0.4923, 0.9838, 0.9622], ["O", 0.3206, 0.8312, 0.9167], ["Nb", 0.9949, 0.1594, 0.9433], ["N", 0.3526, 0.7319, 0.749], ["O", 0.1842, 0.2763, 0.8515], ["O", 0.859, 0.2033, 0.7436], ["O", 0.264, 0.9922, 0.793], ["Nb", 0.6575, 0.1706, 0.6698], ["Nb", 0.6207, 0.3258, 0.8376], ["O", 0.6482, 0.3405, 0.9648], ["O", 0.0367, 0.0053, 0.6427], ["Nb", 0.9145, 0.3744, 0.7289], ["O", 0.4731, 0.167, 0.9149], ["O", 0.6559, 0.3036, 0.6415], ["O", 0.4707, 0.0629, 0.7524], ["N", 0.7681, 0.6596, 0.8671], ["O", 0.0983, 0.42, 0.703], ["O", 0.1695, 0.9831, 0.909], ["N", 0.6446, 0.4905, 0.8136], ["N", 0.8127, 0.798, 0.6999], ["N", 0.3337, 0.6636, 0.9608], ["Si", 0.4676, 0.7939, 0.8128], ["Si", 0.1152, 0.6903, 0.6672], ["O", 0.625, 0.1391, 0.852], ["O", 0.0868, 0.3553, 0.8003], ["O", 0.5135, 0.1624, 0.6947], ["O", 0.3662, 0.3611, 0.9165], ["O", 0.8392, 0.1693, 0.9638], ["Nb", 0.6601, 0.6579, 0.8371], ["N", 0.1555, 0.8378, 0.645], ["O", 0.6433, 0.8318, 0.9633], ["N", 0.9947, 0.0032, 0.9615]]}, "definitions": "The barrier for holes is the channel's valence edge less the insulator's, and that for electrons is the insulator's conduction edge less the channel's. By our own rule, the glass's valence edge passes over one filled level for every 20 anions, which in oxides usually puts it 0.2 to 0.7 eV under the highest, and with nitrogen can put it further. Its conduction edge passes over up to as many empty levels that are spread over fewer than ten atoms.", "run_times": ["r²SCAN and HSE06 on the channel's crystal (8 atoms): 8 s on 16 vCPUs (Intel Xeon).", "melt, quench and vibrations of the glass with PET-MAD, 6 runs (108 atoms): 2,073 to 2,268 s each on 4 vCPUs (AMD EPYC).", "r²SCAN relaxation of the glass in the DFT code, 6 runs (108 atoms): 486 to 886 s each on 16 vCPUs (AMD EPYC, Intel Xeon).", "levels of the glass in the DFT code, once with HSE06 and twice with dielectric-dependent PBE0, 6 runs (108 atoms): 306 to 888 s each on 16 vCPUs (AMD EPYC, Intel Xeon).", "melt and quench of the insulator on the channel with PET-MAD, 10 runs (274 atoms): 1,132 to 3,051 s each on 16 vCPUs (AMD EPYC).", "r²SCAN relaxation of the stack in the DFT code, 10 runs (370 atoms): 213 to 653 s each on 16 vCPUs (AMD EPYC, Intel Xeon)."]}